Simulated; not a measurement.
{"material": "amorphous Lu₀.₅Zr₀.₅O₁.₅N₀.₁₇ on Ge", "family": "amorphous insulators on silicon, germanium and other cubic channels", "design": {"channel": "Ge", "host": "Zr", "guest": "Lu", "share": 0.5, "nitrogen": 0.1}, "what": "one cell of amorphous Lu₀.₅Zr₀.₅O₁.₅N₀.₁₇", "formula": "Lu19Zr19N7O56", "method": "Quenched from the melt with the learned potential PET-MAD, which also gave the vibrations, and relaxed with its cell in r²SCAN (our DFT code). The gap with vibrations is from one snapshot, so its difference from the gap at rest is noisy. A gap is at Γ. It passes over one filled level for every 20 anions, and up to as many empty ones that are spread over fewer than ten atoms. The optical permittivity is from r²SCAN in VASP.", "check_against_measurements": {"summary": "This method failed its check, against internal photoemission from one group on 12 channels and photoemission from seven groups on silicon. Between channels, a change in the insulator's conduction edge over the channel's valence edge was 0.68 eV off (root mean square), where 0.5 was allowed and predicting no change gives 0.70. A change of insulator was 0.69 eV off for electrons, against 0.64, and 0.87 for holes, against 0.92. Without silica, both were about twice as far off as predicting no change. Against internal photoemission, the conduction edges of insulators other than silica lay 0.5 eV too low on silicon, on average, and 0.5 eV too high on germanium. Barriers for holes were 0.7 eV too high on average, and Al₂O₃'s and HfO₂'s on silicon 0.9 to 2.3 eV too high. Nine of the alloy channels weren't compared, SiGe among them. The channel's gap, which the barrier for electrons subtracts, is unchecked, as are the density, the permittivity and the bonds.", "properties": {}}, "caveats": ["By our own rule, a cell is partly crystallised if its cations' strongest Bragg peak is over half a perfect crystal's. Glassy ones have 0.15 to 0.4 of it, and some lie between.", "The hybrid's gaps of these glasses can miss those of real films by about 2 eV either way. Silica's is 9.9 eV against a measured 8.9 (Afanas'ev and Stesmans, 2000)."], "quench_ps": 13.8, "partly_crystallised": false, "density_g_cm3": 7.529, "optical_permittivity_zz": 4.507, "gap_ev": {"r2scan": 3.815, "hse06": 4.822, "dielectric_dependent_pbe0": 5.33, "dielectric_dependent_pbe0_with_vibrations": 4.923}, "cations": {"Lu": {"anions_around": 6.842, "median_bond_angstrom": 2.258}, "Zr": {"anions_around": 6.105, "median_bond_angstrom": 2.124}}, "largest_force_left_ev_angstrom": 0.037, "structure_from_learned_potential": {"lattice_angstrom": [[11.038, 0.0, 0.0], [0.0, 11.038, 0.0], [0.0, 0.0, 11.038]], "sites_fractional": [["Lu", 0.0188, 0.9433, 0.7011], ["Lu", 0.1516, 0.3983, 0.5166], ["O", 0.781, 0.0612, 0.7434], ["Zr", 0.8577, 0.0529, 0.9356], ["Zr", 0.4467, 0.5325, 0.4621], ["O", 0.5581, 0.6926, 0.5223], ["O", 0.3052, 0.5838, 0.8471], ["Zr", 0.9408, 0.2347, 0.2518], ["O", 0.0397, 0.489, 0.1547], ["O", 0.9236, 0.9431, 0.0792], ["Lu", 0.1238, 0.1458, 0.0459], ["N", 0.1587, 0.8507, 0.826], ["O", 0.0571, 0.5886, 0.407], ["Zr", 0.0724, 0.2472, 0.7532], ["Zr", 0.0882, 0.0896, 0.4442], ["Lu", 0.842, 0.9286, 0.2507], ["Zr", 0.7549, 0.7697, 0.9074], ["O", 0.2635, 0.5324, 0.6089], ["O", 0.9894, 0.3347, 0.4031], ["O", 0.6129, 0.7196, 0.0242], ["Lu", 0.04, 0.8068, 0.9881], ["O", 0.2562, 0.1313, 0.8922], ["O", 0.8388, 0.7465, 0.3183], ["O", 0.6131, 0.7686, 0.7665], ["O", 0.9906, 0.1365, 0.6019], ["Zr", 0.5364, 0.0005, 0.3519], ["O", 0.4127, 0.9195, 0.2301], ["N", 0.6598, 0.9762, 0.2134], ["Lu", 0.8633, 0.4114, 0.5308], ["O", 0.5183, 0.1791, 0.3096], ["Zr", 0.5951, 0.3163, 0.6248], ["Zr", 0.2375, 0.868, 0.216], ["N", 0.821, 0.6136, 0.5269], ["Zr", 0.192, 0.6876, 0.7426], ["Zr", 0.8647, 0.5426, 0.1286], ["O", 0.069, 0.6144, 0.8785], ["O", 0.7187, 0.1912, 0.946], ["O", 0.0924, 0.7568, 0.6001], ["N", 0.513, 0.2808, 0.8061], ["Zr", 0.3553, 0.4265, 0.7356], ["Zr", 0.3953, 0.2371, 0.9684], ["O", 0.391, 0.8184, 0.9705], ["O", 0.5145, 0.6349, 0.3094], ["O", 0.3081, 0.5361, 0.1305], ["Lu", 0.503, 0.5274, 0.1439], ["O", 0.9338, 0.1792, 0.0752], ["O", 0.4756, 0.4098, 0.3032], ["O", 0.2356, 0.2037, 0.4515], ["O", 0.1368, 0.7302, 0.1454], ["O", 0.7368, 0.2596, 0.4964], ["Lu", 0.3302, 0.2762, 0.2951], ["O", 0.8141, 0.4446, 0.9876], ["Lu", 0.1802, 0.4899, 0.9877], ["Zr", 0.6513, 0.3723, 0.9097], ["O", 0.7339, 0.4059, 0.7306], ["O", 0.486, 0.0726, 0.9982], ["Lu", 0.2515, 0.8393, 0.5071], ["O", 0.9076, 0.0841, 0.358], ["N", 0.6257, 0.4679, 0.4861], ["Lu", 0.354, 0.1282, 0.6056], ["O", 0.9034, 0.8733, 0.8534], ["O", 0.4269, 0.993, 0.751], ["O", 0.7574, 0.2491, 0.2333], ["O", 0.2977, 0.3708, 0.8989], ["O", 0.6888, 0.9479, 0.9445], ["O", 0.348, 0.7667, 0.6639], ["O", 0.2727, 0.7253, 0.3448], ["Lu", 0.7927, 0.0683, 0.551], ["Zr", 0.6901, 0.6396, 0.3782], ["Lu", 0.5411, 0.8893, 0.0762], ["Zr", 0.299, 0.9498, 0.8851], ["O", 0.2821, 0.2504, 0.113], ["O", 0.141, 0.93, 0.3578], ["O", 0.4043, 0.9631, 0.488], ["O", 0.1891, 0.9591, 0.0599], ["N", 0.002, 0.3966, 0.6637], ["O", 0.9171, 0.9053, 0.5325], ["O", 0.5408, 0.3193, 0.0723], ["O", 0.5037, 0.5248, 0.7017], ["O", 0.5645, 0.1349, 0.6129], ["Lu", 0.9282, 0.4876, 0.8257], ["Lu", 0.5974, 0.0825, 0.8137], ["Lu", 0.676, 0.6036, 0.6629], ["Zr", 0.6436, 0.3466, 0.3392], ["O", 0.6545, 0.9411, 0.4798], ["O", 0.8092, 0.6362, 0.7988], ["O", 0.0565, 0.3465, 0.9079], ["O", 0.1096, 0.1622, 0.2525], ["N", 0.7234, 0.5027, 0.2488], ["O", 0.425, 0.3463, 0.5555], ["Lu", 0.4756, 0.673, 0.8705], ["Lu", 0.6365, 0.1529, 0.1196], ["O", 0.2331, 0.2814, 0.6761], ["Lu", 0.5212, 0.8619, 0.6165], ["O", 0.2659, 0.4521, 0.3674], ["Zr", 0.9501, 0.7247, 0.4753], ["Zr", 0.1778, 0.5847, 0.2669], ["O", 0.5492, 0.5136, 0.9483], ["O", 0.1849, 0.0069, 0.5924], ["O", 0.0182, 0.0919, 0.8533], ["O", 0.8726, 0.6983, 0.0421]]}, "structure_after_r2scan": {"lattice_angstrom": [[10.962, -0.332, -0.107], [-0.332, 11.124, -0.001], [-0.107, -0.001, 10.957]], "sites_fractional": [["Lu", 0.0191, 0.9529, 0.7055], ["Lu", 0.1596, 0.3681, 0.5271], ["O", 0.7886, 0.0673, 0.7427], ["Zr", 0.8556, 0.0547, 0.9334], ["Zr", 0.4394, 0.526, 0.4728], ["O", 0.5591, 0.698, 0.5253], ["O", 0.2989, 0.5748, 0.8433], ["Zr", 0.9586, 0.2687, 0.2421], ["O", 0.0316, 0.4444, 0.1589], ["O", 0.9488, 0.9492, 0.0764], ["Lu", 0.1174, 0.1074, 0.0593], ["N", 0.154, 0.8408, 0.8088], ["O", 0.996, 0.6242, 0.309], ["Zr", 0.0686, 0.2541, 0.7644], ["Zr", 0.0815, 0.0724, 0.4389], ["Lu", 0.8482, 0.9526, 0.243], ["Zr", 0.7555, 0.7684, 0.9156], ["O", 0.2725, 0.517, 0.6075], ["O", 0.9969, 0.3667, 0.4035], ["O", 0.6071, 0.7231, 0.028], ["Lu", 0.0449, 0.7956, 0.9803], ["O", 0.2555, 0.1123, 0.8982], ["O", 0.8099, 0.7799, 0.3211], ["O", 0.6181, 0.7701, 0.7672], ["O", 0.0035, 0.1438, 0.6022], ["Zr", 0.5408, 0.0068, 0.3504], ["O", 0.4185, 0.9066, 0.2309], ["N", 0.6648, 0.9948, 0.2105], ["Lu", 0.8711, 0.4297, 0.5285], ["O", 0.5226, 0.1829, 0.3139], ["Zr", 0.5967, 0.3239, 0.6264], ["Zr", 0.2439, 0.842, 0.211], ["N", 0.8257, 0.6285, 0.5209], ["Zr", 0.1854, 0.672, 0.73], ["Zr", 0.8704, 0.5529, 0.1545], ["O", 0.0663, 0.6128, 0.8752], ["O", 0.723, 0.2015, 0.9399], ["O", 0.0974, 0.7206, 0.5714], ["N", 0.5067, 0.2821, 0.8077], ["Zr", 0.3616, 0.4177, 0.7494], ["Zr", 0.3919, 0.2251, 0.9746], ["O", 0.3909, 0.8141, 0.9653], ["O", 0.4987, 0.6337, 0.3152], ["O", 0.3003, 0.5128, 0.14], ["Lu", 0.4999, 0.527, 0.1486], ["O", 0.9227, 0.1699, 0.0841], ["O", 0.47, 0.4082, 0.3088], ["O", 0.2364, 0.1922, 0.457], ["O", 0.1548, 0.6984, 0.1212], ["O", 0.7416, 0.2745, 0.5009], ["Lu", 0.326, 0.2698, 0.2991], ["O", 0.8077, 0.4545, 0.0021], ["Lu", 0.1777, 0.4886, 0.9856], ["Zr", 0.6467, 0.3836, 0.9187], ["O", 0.7327, 0.4142, 0.739], ["O", 0.4963, 0.0744, 0.9958], ["Lu", 0.2516, 0.8378, 0.5053], ["O", 0.9069, 0.1023, 0.3628], ["N", 0.6259, 0.4736, 0.4903], ["Lu", 0.3567, 0.1257, 0.6077], ["O", 0.9022, 0.8751, 0.8536], ["O", 0.4308, 0.9907, 0.7486], ["O", 0.7734, 0.2801, 0.2414], ["O", 0.2923, 0.3599, 0.9132], ["O", 0.6931, 0.9483, 0.944], ["O", 0.3473, 0.762, 0.6637], ["O", 0.2555, 0.7112, 0.3487], ["Lu", 0.7975, 0.0903, 0.548], ["Zr", 0.6781, 0.6537, 0.3789], ["Lu", 0.5438, 0.8962, 0.073], ["Zr", 0.3004, 0.9387, 0.8761], ["O", 0.2908, 0.2078, 0.123], ["O", 0.1426, 0.9214, 0.342], ["O", 0.4085, 0.964, 0.4873], ["O", 0.1933, 0.9334, 0.0566], ["N", 0.0055, 0.4018, 0.6687], ["O", 0.9439, 0.9191, 0.5184], ["O", 0.5463, 0.3218, 0.0776], ["O", 0.5052, 0.5264, 0.6977], ["O", 0.5714, 0.1425, 0.6162], ["Lu", 0.9178, 0.4832, 0.8339], ["Lu", 0.6005, 0.0925, 0.8131], ["Lu", 0.6823, 0.6109, 0.6625], ["Zr", 0.6422, 0.3579, 0.341], ["O", 0.6583, 0.9543, 0.4824], ["O", 0.8074, 0.6369, 0.8107], ["O", 0.042, 0.3515, 0.9133], ["O", 0.1079, 0.1709, 0.2597], ["N", 0.7091, 0.52, 0.2474], ["O", 0.4217, 0.3387, 0.5601], ["Lu", 0.4728, 0.6741, 0.8657], ["Lu", 0.6566, 0.1704, 0.1211], ["O", 0.2341, 0.2714, 0.6897], ["Lu", 0.527, 0.8636, 0.6162], ["O", 0.2557, 0.4455, 0.3746], ["Zr", 0.9499, 0.7403, 0.45], ["Zr", 0.168, 0.5641, 0.2643], ["O", 0.5335, 0.5134, 0.9464], ["O", 0.1858, 0.9968, 0.5905], ["O", 0.0213, 0.0937, 0.858], ["O", 0.8751, 0.7005, 0.0529]]}, "run_times": ["r²SCAN and HSE06 on the channel's crystal in our DFT code (8 atoms): 44 s on 16 vCPUs (Intel Xeon).", "melt, quench and vibrations of the glass with PET-MAD, 6 runs (101 atoms): 2,057 to 2,162 s each on 4 vCPUs (AMD EPYC).", "r²SCAN relaxation of the glass in our DFT code, 6 runs (101 atoms): 250 to 1,208 s each on 16 vCPUs (AMD EPYC, Intel Xeon).", "levels of the glass in our DFT code, once with HSE06 and twice with dielectric-dependent PBE0, 6 runs (101 atoms): 399 to 893 s each on 16 vCPUs (AMD EPYC, Intel Xeon).", "melt and quench of the insulator on the channel with PET-MAD, 10 runs (226 atoms): 784 to 1,295 s each on 16 vCPUs (AMD EPYC, Intel Xeon).", "r²SCAN relaxation of the stack in our DFT code, 10 runs (226 atoms): 299 to 647 s each on 16 vCPUs (AMD EPYC)."]}